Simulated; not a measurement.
{"material": "amorphous Sb₃₄Ge₁₈Se₂₅Te₂₃", "nominal_atomic_percent": {"Ge": 18.0, "Sb": 34.0, "Se": 25.0, "Te": 23.0}, "how_its_cells_were_made": "A learned potential (a NEP) cooled 6 melts of about 100 atoms (starting temperature 1200 K) at 0.7 to 2.1 K/ps, under 0.3 GPa, and another, PET-MAD, annealed them. VASP, in r²SCAN+rVV10 without spin, then relaxed each glass's atoms and volume at 0 K. The melts were cooled under a load, which was chosen to bring six trial glasses near their measured densities. So fast a quench leaves more disorder than a real glass has, and the composition may really crystallise or unmix.", "cell": "Number 3 of 6. One cell's values scatter about the glass's.", "atoms_in_the_cell": {"Ge": 18, "Sb": 34, "Se": 25, "Te": 23}, "structure": {"method": "A learned potential's quench, last relaxed in r²SCAN+rVV10 by our DFT code.", "cubic_cell_side_angstrom": 14.668, "positions_angstrom": {"Ge": [[1.57, 1.55, 4.65], [4.12, 13.3, 0.31], [13.27, 5.1, 10.54], [12.19, 10.46, 4.7], [4.02, 0.83, 7.98], [4.8, 7.61, 4.92], [13.14, 13.23, 9.76], [7.81, 6.84, 14.17], [0.94, 12.1, 13.04], [4.1, 7.06, 0.88], [5.01, 5.28, 2.53], [2.26, 6.34, 11.49], [10.63, 4.28, 0.36], [11.42, 7.21, 14.14], [8.83, 3.92, 7.67], [0.14, 1.26, 10.99], [0.99, 14.61, 13.09], [4.27, 0.14, 2.32]], "Sb": [[13.89, 2.58, 1.42], [10.41, 9.85, 8.99], [1.31, 10.73, 10.71], [0.79, 0.21, 1.11], [3.09, 3.77, 3.77], [3.01, 8.45, 3.16], [0.41, 8.08, 14.57], [9.78, 9.78, 5.66], [1.67, 10.2, 6.56], [8.0, 3.79, 11.46], [7.88, 10.45, 11.61], [7.66, 12.02, 2.96], [6.18, 4.14, 8.2], [1.43, 3.71, 8.19], [3.36, 2.39, 1.24], [3.46, 11.04, 4.52], [7.78, 7.45, 11.03], [7.35, 13.8, 11.56], [14.29, 11.98, 5.57], [10.47, 0.87, 9.02], [7.14, 14.47, 6.49], [4.17, 8.61, 8.85], [5.55, 10.24, 13.41], [11.2, 10.75, 2.11], [1.06, 7.51, 5.1], [11.9, 6.08, 7.72], [0.73, 5.19, 3.1], [13.3, 13.14, 1.93], [11.45, 6.05, 3.7], [13.36, 2.12, 4.23], [6.14, 3.31, 1.08], [2.25, 4.0, 12.83], [11.07, 1.76, 1.02], [11.43, 12.15, 12.96]], "Se": [[10.28, 7.61, 10.21], [9.19, 9.24, 3.16], [12.34, 11.09, 10.69], [6.53, 6.18, 4.15], [2.29, 8.38, 12.79], [6.31, 12.44, 14.64], [6.63, 2.21, 9.88], [2.97, 14.32, 4.24], [9.66, 12.84, 1.56], [1.66, 1.09, 7.07], [12.16, 13.89, 7.73], [12.52, 0.06, 11.49], [10.65, 5.15, 12.82], [1.59, 5.77, 0.65], [4.45, 6.61, 10.59], [0.79, 13.01, 9.38], [13.15, 5.15, 5.58], [9.75, 1.92, 6.68], [0.75, 6.2, 9.63], [13.61, 11.14, 14.1], [10.08, 4.08, 9.68], [12.56, 5.53, 1.27], [0.4, 11.56, 3.14], [13.46, 7.37, 12.73], [12.54, 14.32, 4.12]], "Te": [[5.41, 2.36, 6.14], [9.25, 12.56, 5.33], [9.42, 6.14, 6.32], [6.77, 0.14, 3.23], [13.46, 2.99, 8.69], [8.85, 1.18, 12.64], [10.54, 2.91, 3.54], [12.77, 8.87, 7.73], [4.84, 13.04, 7.17], [5.75, 9.87, 5.82], [5.64, 5.06, 13.57], [8.59, 13.38, 9.02], [6.53, 8.7, 1.0], [3.62, 0.04, 12.84], [2.54, 11.21, 0.32], [13.3, 8.42, 3.39], [8.71, 5.48, 1.66], [3.4, 6.23, 6.61], [2.95, 2.67, 10.38], [9.84, 9.84, 13.54], [14.14, 3.42, 12.6], [4.1, 11.11, 10.45], [6.91, 8.17, 8.4]]}}, "density": {"method": "The volume that VASP's r²SCAN+rVV10 gave after the learned potential's quench.", "known_error": "It was about 4% under the measured density in 32 chalcogenide glasses and films.", "g_per_cm3": 5.45}, "thermal_conductivity": {"method": "Calculated by the harmonic theory of Allen and Feldman, in r²SCAN+rVV10 without spin, by our plane-wave PAW DFT code. That relaxed the cell's atoms again at its volume, to 0.003 eV/Å, and found its force constants by perturbation theory, at 300 eV and Γ. They were interpolated to 4×4×4 wavevectors. The long-ranged forces of the Born charges are left out in this cell, and the levels there are smeared by 0.05 eV. A mode's diffusivity sums its couplings to the others by the heat flux, and we gave that sum's delta function a Gaussian's standard deviation of 0.32 meV, which is four spacings of the lower half of the modes. The modes have Bose–Einstein statistics, and the structure is frozen at every temperature. Anharmonicity, the long free paths of sound waves, any electrons' heat and a film's interfaces are left out.", "known_error": "It usually reads low, and it failed its check on changes. For about 35 chalcogenide glasses and films at room temperature, it gave a median of about 0.75 of the measured value, and 0.6 to 1.15 for eight in ten. Most bulk selenides read about 0.7, as did Ge₂Sb₂Te₅, the best-measured film, while one laboratory's films and two Te-rich glasses mostly read high. It followed the changes among bulk Ge–Ga–Se glasses, but among like tellurides it did worse than assuming none. Other temperatures are unchecked, and many such glasses soften or crystallise below 600 K.", "at_300_k_w_per_m_k": 0.149, "along_x_y_and_z_at_300_k_w_per_m_k": [0.148, 0.156, 0.144], "by_temperature_w_per_m_k": {"100 K": 0.139, "150 K": 0.145, "200 K": 0.148, "250 K": 0.149, "300 K": 0.149, "400 K": 0.15, "500 K": 0.15, "600 K": 0.15}, "notes_on_the_results": {"cautions": ["Its response to a field was very uneven, or off by over 10% by the program's estimate, so it was run again without the field."]}}, "notes_on_the_results": {"remarks": ["1 of the 6 melts showed Bragg peaks at first, and ended amorphous only when cooled again, faster."]}, "run_times": ["r²SCAN+rVV10 relaxation, perturbation theory with a field and Allen–Feldman sums in our DFT code (100 atoms): 1,075 s on 16 vCPUs (AMD EPYC).", "r²SCAN+rVV10 relaxation, perturbation theory and Allen–Feldman sums in our DFT code (100 atoms): 1,126 s on 16 vCPUs (AMD EPYC)."]}